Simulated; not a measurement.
{"formula": "Bi2Se3", "space_group": "R-3m", "property": "a dopant's or impurity's charge states, levels and formation energy", "of": {"defect": "interstitial N"}, "series": ["Guests between the atoms in Bi2Se3 (R-3m)", "N between the atoms in different crystals"], "results": {"r²SCAN+rVV10": {"method": {"name": "r²SCAN+rVV10 supercell at one k-point, searched from several starting structures in PBEsol, corrected for its size, and set against HSE06's band edges, with the energies of the states that are stable or nearly so from a larger supercell of 95 atoms at four k-points", "program": "VASP 6.6.1 for the supercells and the alignment of the band edges, and our DFT code for the host's permittivities, gap in HSE06 and competing phases, with our own scripts for the search, the relaxations and the size correction", "known_error": "As it's run here, against 10 measured levels of interstitials (all in Si or Ge), this method was 0.08 eV off on average, or 7% of the gap (18% at worst), where guessing mid-gap is 27% off. Any that it didn't find in the gap (2) count as at its edge. That passed our mark. For impurities of all sorts it missed our pass mark in Ge, since it lacked over a fifth of the levels and it often mistook the change from one guest to another: 29 levels were 24% of the gap off on average, and mostly too high. The tests of the method as it's run here weren't blind: the calculation, and our rules for which values count, were refined after results on those cases had been seen, though nothing was fitted to them. Formation energies were checked only for 8 interstitial 3d metals in Si, and were 0.43 eV (16%) from measured ones on average, and mostly too low.", "formation_energies": "They are VASP's, all raised by 0.12 eV, which is our DFT code's difference from it on single points at a charge of −1, each with its own elements. That is because VASP's PAW files here are lighter."}, "values": {"host_band_gap_in_HSE06_eV": 0.81, "stable_charges": [2, 1, -1], "further_charges_may_be_stable": true, "transition_levels": [{"charges": "+2/+1", "above_valence_band_eV": 0.24, "below_conduction_band_eV": 0.56}, {"charges": "+1/-1", "above_valence_band_eV": 0.3, "below_conduction_band_eV": 0.51}], "formation_energy_with_fermi_level_at_valence_band_top_eV": {"+2": 3.46, "+1": 3.7, "0": 4.09, "-1": 4.3}, "formation_energy_with_fermi_level_in_mid_gap_eV": 3.9, "growth_for_these_energies": {"favours_the_defect": "most", "chemical_potentials_from_elements_at_0_K_eV": {"N": -1.03}, "in_equilibrium_with": ["N₂ gas at 1000 K and 1 bar"]}, "unpaired_electrons": {"+2": 1, "+1": null, "-1": 0}, "capture_of_a_carrier": {"check_of_the_relaxation_energy": {"method": "r²SCAN+rVV10 in VASP, on its own structures, corrected for each cell's size", "in_the_first_supercell_at_one_k_point_eV": 0.48, "in_95_atoms_with_four_k_points_eV": 0.49, "note": "With those four the defect's level is a partly filled band, which can hide a real Jahn–Teller distortion, so that cell's value may itself be too low."}, "charge_before": 1, "captures": "electron", "zero_phonon_line_eV": 0.42, "relaxation_energy_eV": 0.48, "mean_phonon_energy_meV": null, "huang_rhys_factor": null, "classical_barrier_to_nonradiative_capture_eV": 0.0, "emission_peak_if_radiative_eV": null, "emission_width_at_300_K_eV": null}}, "bader_charges": {"method": "Bader's partition of r²SCAN+rVV10's density in our DFT code, on VASP's structures and spins, in units of e. They are usually much smaller than formal charges.", "by_the_cell's_charge": {"+3": {"guest": -1.12, "nearest_neighbours": [{"element": "Se", "count": 1, "mean_charge": 0.84, "in_the_perfect_crystal": -0.66}]}, "+2": {"guest": -1.18, "nearest_neighbours": [{"element": "Se", "count": 1, "mean_charge": 0.66, "in_the_perfect_crystal": -0.66}]}, "+1": {"guest": -1.18, "nearest_neighbours": [{"element": "Se", "count": 1, "mean_charge": 0.45, "in_the_perfect_crystal": -0.66}]}, "−1": {"guest": -1.27, "nearest_neighbours": [{"element": "Se", "count": 1, "mean_charge": -0.19, "in_the_perfect_crystal": -0.9}]}}}, "second_code": {"method": "Our DFT code repeated the stable states in r²SCAN+rVV10 as single points on VASP's structures and spins, with its own PAW files and its own energies of the elements. It then searched each for a lower electronic state, with the spin free and the atoms held. The structures, the band edges, any change in a larger supercell and any hydrogen-like estimate are taken from the first calculation, so those aren't checked.", "levels_above_valence_band": {"(+2/+1)": {"VASP_eV": 0.24, "dft_eV": 0.28, "difference_as_percent_of_the_gap": 4.8}, "(+1/−1)": {"VASP_eV": 0.3, "dft_eV": 0.29, "difference_as_percent_of_the_gap": -1.2}}, "formation_energy_from_the_elements_in_mid_gap": {"VASP_eV": 2.75, "dft_eV": 2.87, "difference_as_percent": 4.3}, "search_by_charge": {"+3": "It found no state more than 0.05 eV lower.", "+2": "It found no state more than 0.05 eV lower.", "+1": "It found no state more than 0.05 eV lower.", "−1": "It found no state more than 0.05 eV lower."}}}, "HSE06": {"method": {"name": "HSE06 supercell at one k-point, with the atoms relaxed from where r²SCAN+rVV10 left them after a search in PBEsol, and corrected for its size, with r²SCAN+rVV10's changes of energy in a larger supercell of 95 atoms at four k-points", "program": "Our DFT code, after the semilocal runs in VASP 6.6.1, with our own scripts for the search, the relaxations and the size correction", "known_error": "As it's run here, against 9 measured levels of interstitials (all in Si or Ge), this method was 0.13 eV off on average, or 12% of the gap (28% at worst), where guessing mid-gap is 26% off. Any that it didn't find in the gap (2) count as at its edge. That missed our pass mark, since it lacked over a fifth of the levels. It gave no value for 1 more. For impurities of all sorts it missed our pass mark in Ge, since it lacked over a fifth of the levels and it often mistook the change from one guest to another: 30 levels were 24% of the gap off on average, and mostly too high. The tests of the method as it's run here weren't blind: the calculation, and our rules for which values count, were refined after results on those cases had been seen, though nothing was fitted to them."}, "values": {"host_band_gap_eV": 0.84, "stable_charges": [3, 2, -1], "further_charges_may_be_stable": true, "transition_levels": [{"charges": "+3/+2", "above_valence_band_eV": 0.11, "below_conduction_band_eV": 0.72}, {"charges": "+2/-1", "above_valence_band_eV": 0.36, "below_conduction_band_eV": 0.48}]}}, "DD-RSH-CAM": {"method": {"name": "DD-RSH-CAM supercell at one k-point, with the atoms relaxed from where r²SCAN+rVV10 left them after a search in PBEsol, and corrected for its size, with r²SCAN+rVV10's changes of energy in a larger supercell of 95 atoms at four k-points", "program": "Our DFT code, after the semilocal runs in VASP 6.6.1, with our own scripts for the search, the relaxations and the size correction", "known_error": "As it's run here, against 9 measured levels of interstitials (all in Si or Ge), this method was 0.23 eV off on average, or 20% of the gap (54% at worst), and mostly too high, where guessing mid-gap is 26% off. Any that it didn't find in the gap (2) count as at its edge. That missed our pass mark, since it lacked over a fifth of the levels. It gave no value for 1 more. For impurities of all sorts it missed our pass mark in Ge, since it lacked over a fifth of the levels and it often mistook the change from one guest to another: 30 levels were 23% of the gap off on average, and mostly too high. The tests of the method as it's run here weren't blind: the calculation, and our rules for which values count, were refined after results on those cases had been seen, though nothing was fitted to them."}, "values": {"host_band_gap_eV": 0.75, "stable_charges": [3, 2, -1], "further_charges_may_be_stable": true, "transition_levels": [{"charges": "+3/+2", "above_valence_band_eV": 0.06, "below_conduction_band_eV": 0.69}, {"charges": "+2/-1", "above_valence_band_eV": 0.28, "below_conduction_band_eV": 0.47}]}}}, "formation_energy_from_the_elements_in_mid_gap": {"about": "The guest comes from its element at 0 K, and any atom that it replaces returns to its own, so no compound limits their chemical potentials. The Fermi level is in the middle of HSE06's gap, and each method has its own lowest charge there. The elements have r²SCAN's structures and magnetic orders in each method, but for weak moments and moves worth under 0.05 eV, and any change that r²SCAN found in a larger supercell is added in each. Unless it's noted otherwise, the r²SCAN and rev-vdW-DF2 values are VASP's, shifted by our DFT code's difference from it on single points in r²SCAN. The HSE06 value comes from the same code and supercells as its levels, with no dispersion forces. The rev-vdW-DF2 value comes from single points in VASP on r²SCAN's structures and spins, at each charge within 0.5 eV of the lowest in r²SCAN. HSE06's and rev-vdW-DF2's formation energies haven't been checked against measurements.", "r²SCAN+rVV10": {"program": "VASP, shifted towards our DFT code", "charge": -1, "energy_eV": 2.87}, "HSE06": {"program": "our DFT code", "charge": -1, "energy_eV": 3.27, "by_charge_with_fermi_level_at_valence_band_top_eV": {"+3": 2.5, "+2": 2.61, "−1": 3.69}}, "rev-vdW-DF2": {"program": "VASP, shifted towards our DFT code", "charge": -1, "energy_eV": 2.78}, "agreement": {"on_the_sign": "they agree", "spread_eV": 0.49, "spread_as_percent_of_the_mean_size": 16}}, "explaining_quantities": {"about": "These are for the first supercell, and the charges that came out stable, except those whose energy is only an estimate. Each functional relaxes from the last one's structure, and stops once it's predicted to gain under 8 meV more (16 in r²SCAN, after its first step), so distances may be a few hundredths of an Å off its own minimum, or still the last one's. One k-point can split bonds that should be equal, by as much as 6% for a soft centre in a narrow gap, and so a splitting of that size doesn't show a real distortion. A guest's move off its site may be false too. Orbitals are Kohn–Sham ones at the supercell's one k-point, which misses the band edges, and count from that functional's own valence-band top with no correction for the cell's charge, so they aren't transition levels. The nearest atoms needn't all be bonded.", "host_band_edges_on_r²SCAN+rVV10's_structure_with_the_mean_potentials_aligned": {"r²SCAN+rVV10": {"valence_band_top_eV": 0.0, "conduction_band_bottom_eV": 0.59}, "HSE06": {"valence_band_top_eV": -0.17, "conduction_band_bottom_eV": 0.64}}, "host_static_permittivity_in_r²SCAN_principal_values": [14.5, 81.7, 81.7], "r²SCAN+rVV10": {"moments_and_shares": "within VASP's atomic spheres", "by_charge": {"+3": {"is_settled": false, "nearest_atoms_Å": {"Se": [1.71], "Bi": [2.59, 2.75, 2.79]}, "largest_move_of_a_host_atom_Å": 1.26, "the_cell's_moment_μB": 0, "highest_filled_orbital": {"eV": -0.35, "percent_on_the_guest": 0}, "lowest_empty_orbital": {"eV": 0.34, "percent_on_the_guest": 12}}, "+2": {"nearest_atoms_Å": {"Se": [1.75], "Bi": [2.4, 2.42, 3.17]}, "largest_move_of_a_host_atom_Å": 1.16, "the_cell's_moment_μB": 1, "moment_on_the_guest_μB": 0.13, "highest_filled_orbital": {"eV": -0.07, "percent_on_the_guest": 10}, "lowest_empty_orbital": {"eV": 0.34, "percent_on_the_guest": 11}}, "+1": {"is_settled": false, "nearest_atoms_Å": {"Se": [1.79], "Bi": [2.48, 2.48, 2.57]}, "largest_move_of_a_host_atom_Å": 0.95, "the_cell's_moment_μB": 2, "moment_on_the_guest_μB": 0.3, "highest_filled_orbital": {"eV": -0.09, "percent_on_the_guest": 10}, "lowest_empty_orbital": {"eV": 0.55, "percent_on_the_guest": 12}}, "-1": {"no_atom_moved_in_this_functional": true, "nearest_atoms_Å": {"Se": [1.87], "Bi": [2.35, 2.38, 2.39]}, "largest_move_of_a_host_atom_Å": 0.62, "the_cell's_moment_μB": 0, "highest_filled_orbital": {"eV": -0.17, "percent_on_the_guest": 10}, "lowest_empty_orbital": {"eV": 1.06, "percent_on_the_guest": 1}}}}, "HSE06": {"moments_and_shares": "Hirshfeld's and Voronoi's, in our DFT code", "by_charge": {"+3": {"nearest_atoms_Å": {"Se": [1.66], "Bi": [2.5, 2.74, 3.1]}, "largest_move_of_a_host_atom_Å": 1.24, "the_cell's_moment_μB": 0, "highest_filled_orbital": {"eV": -0.33, "percent_on_the_guest": 0}, "lowest_empty_orbital": {"eV": 0.74, "percent_on_the_guest": 15}}, "+2": {"nearest_atoms_Å": {"Se": [1.71], "Bi": [2.41, 2.44, 3.27]}, "largest_move_of_a_host_atom_Å": 1.2, "the_cell's_moment_μB": 1, "moment_on_the_guest_μB": 0.19, "highest_filled_orbital": {"eV": -0.06, "percent_on_the_guest": 10}, "lowest_empty_orbital": {"eV": 0.78, "percent_on_the_guest": 13}}, "-1": {"nearest_atoms_Å": {"Se": [1.86], "Bi": [2.33, 2.36, 2.36]}, "largest_move_of_a_host_atom_Å": 0.61, "the_cell's_moment_μB": 0, "highest_filled_orbital": {"eV": -0.2, "percent_on_the_guest": 7}, "lowest_empty_orbital": {"eV": 1.33, "percent_on_the_guest": 1}}}}, "DD-RSH-CAM": {"moments_and_shares": "Hirshfeld's and Voronoi's, in our DFT code", "by_charge": {"+3": {"nearest_atoms_Å": {"Se": [1.66], "Bi": [2.47, 2.7, 3.13]}, "largest_move_of_a_host_atom_Å": 1.19, "the_cell's_moment_μB": 0, "highest_filled_orbital": {"eV": -0.36, "percent_on_the_guest": 1}, "lowest_empty_orbital": {"eV": 0.62, "percent_on_the_guest": 14}}, "+2": {"nearest_atoms_Å": {"Se": [1.72], "Bi": [2.39, 2.42, 3.24]}, "largest_move_of_a_host_atom_Å": 1.17, "the_cell's_moment_μB": 1, "moment_on_the_guest_μB": 0.2, "highest_filled_orbital": {"eV": -0.1, "percent_on_the_guest": 9}, "lowest_empty_orbital": {"eV": 0.68, "percent_on_the_guest": 12}}, "-1": {"nearest_atoms_Å": {"Se": [1.86], "Bi": [2.33, 2.36, 2.36]}, "largest_move_of_a_host_atom_Å": 0.6, "the_cell's_moment_μB": 0, "highest_filled_orbital": {"eV": -0.24, "percent_on_the_guest": 6}, "lowest_empty_orbital": {"eV": 1.23, "percent_on_the_guest": 1}}}}}, "structure": {"host": {"relaxed_in": "r²SCAN+rVV10", "relaxed_by": "our DFT code", "cell": {"a": 4.145, "c": 29.28}, "sites": [["Bi", "6c", 0, 0, 0.3994], ["Se", "3a", 0, 0, 0], ["Se", "6c", 0, 0, 0.2143]], "starting_structure": "a measured one from the Crystallography Open Database"}, "defect_in_r²SCAN+rVV10": {"supercell_vectors_Å": [[-10.362, 3.589, 0.0], [-4.145, -4.786, -9.76], [-6.217, -5.982, 9.76]], "the_16_nearest_atoms_from_the_guest_by_charge_Å": {"+3, not settled": [["Se", 0.01, 0.05, 1.71], ["Bi", 0.04, -2.31, -1.17], ["Bi", -2.11, 1.32, -1.18], ["Bi", 2.16, 1.32, -1.17], ["Se", -2.02, -1.08, -3.06], ["Se", 2.12, -1.06, -3.02], ["Se", -1.98, -1.02, 3.17], ["Se", -2.01, -3.43, 0.45], ["Se", 2.09, -1.13, 3.26], ["Se", 0.11, 2.57, -3.12], ["Se", 2.1, -3.44, 0.46], ["Se", -4.06, 0.16, 0.41], ["Se", 0.05, 2.56, 3.25], ["Se", 4.16, 0.14, 0.45], ["Se", -2.02, 3.67, 0.45], ["Se", 2.1, 3.71, 0.44]], "+2": [["Se", -0.27, 0.05, 1.73], ["Bi", 1.68, 1.38, -1.02], ["Bi", -0.35, -2.15, -1.04], ["Bi", -2.58, 1.5, -1.05], ["Se", 1.69, -0.95, -2.93], ["Se", 1.52, -0.9, 3.27], ["Se", 1.64, -3.33, 0.61], ["Se", 3.72, 0.27, 0.59], ["Se", -0.43, 2.63, -2.88], ["Se", -2.48, -0.95, -2.91], ["Se", -2.44, -3.26, 0.59], ["Se", 1.62, 3.8, 0.58], ["Bi", 3.71, -2.16, -0.92], ["Se", -0.44, 2.72, 3.43], ["Se", -2.57, -0.96, 3.48], ["Se", -4.55, 0.27, 0.59]], "+1, not settled": [["Se", -0.01, -0.17, 1.79], ["Bi", 2.05, 1.11, -0.82], ["Bi", -2.04, 1.13, -0.84], ["Bi", 0.01, -2.43, -0.84], ["Se", 0.01, 2.35, -2.67], ["Se", -2.08, -1.26, -2.69], ["Se", 2.1, -1.26, -2.68], ["Se", -2.05, 3.48, 0.84], ["Se", 2.05, 3.49, 0.83], ["Se", -4.07, -0.05, 0.82], ["Se", 4.1, -0.06, 0.85], ["Se", -2.04, -3.59, 0.83], ["Se", 2.07, -3.6, 0.83], ["Se", -0.01, 2.34, 3.65], ["Se", -2.09, -1.26, 3.69], ["Se", 2.1, -1.31, 3.7]], "-1": [["Se", -0.05, 0.04, -1.87], ["Bi", 1.92, -1.11, 0.78], ["Bi", -1.95, -1.11, 0.77], ["Bi", -0.03, 2.27, 0.73], ["Se", 2.1, 1.29, 2.32], ["Se", -0.02, -2.44, 2.35], ["Se", -2.15, 1.27, 2.32], ["Bi", -0.03, -2.49, -3.31], ["Bi", 2.15, 1.27, -3.33], ["Bi", -2.25, 1.3, -3.31], ["Se", 1.98, -3.52, -1.27], ["Se", 4.05, 0.03, -1.25], ["Se", -2.06, -3.53, -1.28], ["Se", 2.06, 3.55, -1.28], ["Se", -2.1, 3.56, -1.28], ["Se", -4.14, 0.05, -1.27]]}}}, "notes": {"on all the methods": ["Charges from +3 to −3 were calculated, in a supercell of 50 atoms whose images lie 11.0 Å apart. There, at one mean-value k-point, away from Γ, VASP relaxed 177 defect structures with PBEsol, and then, with r²SCAN+rVV10, the best at each charge that the defect held. A relaxation stops, often at its first step in the second functional, once it is predicted to gain under 4 meV more in the first or 8 meV in the second (16 after its first step), and that gain is counted. One that runs out of steps may have up to 50 meV left. The size correction (after Kumagai and Oba) uses a static permittivity of 15 to 82 by axis. Of the structures in PBEsol, 120 began from random places, at charges of +3, +2, +1, 0 and −1, and seven of these came to no usable end. An earlier best structure at each such charge was also relaxed further in PBEsol, towards a tolerance of 0.2 meV. Where PBEsol left other forms near the best there, the lowest few were relaxed in r²SCAN+rVV10 too. Last, five in PBEsol began from the best structure of a nearby charge. That stage, with its finds carried to nearby charges, lowered the first supercell's own state by 0.08 eV at +2. Since the first supercell's size can decide between close structures, three more of them, at charges of +3 and +1, were relaxed in r²SCAN+rVV10 in a larger one too. No clearly lower state came of that.", "Only its likeliest places and some random ones were calculated, so a lower one may have been missed.", "A guest that takes a host atom's site, and leaves that atom between the others, can count as this defect too, but the search often misses such forms. The values aren't compared with those of the two as separate defects, which may cost less.", "Only the nearest neighbours are listed, so longer bonds may be left out.", "Every value leaves out spin–orbit coupling, which in r²SCAN+rVV10 narrows the host's gap by 0.55 eV (91%).", "The host was relaxed with its symmetry kept. On a coarser k-mesh that both codes took, VASP's gap with the supercell's PAW files differs from our DFT code's in HSE06 by +0.001 eV (+0.1%), and in DD-RSH-CAM by +0.022 eV (+3.0%).", "DD-RSH-CAM's share of exact exchange comes from the electronic permittivity in r²SCAN, and wasn't made self-consistent. Fitted to the screening in the random-phase approximation on r²SCAN's bands, its inverse range is 1.19 Å⁻¹.", "Spin–orbit coupling closes the host's gap in r²SCAN, or nearly does, and may invert its bands, so that gap's change may understate how far the edges move.", "The search can still miss a lower structure. In 91 settled defects of a random sample, twelve further random starting structures at each charge that they held lowered the least energy at some Fermi level by over 0.1 eV in 11, in r²SCAN's first supercell. The median of those falls was 0.4 eV (17% of the gap), and the largest 1.9 eV. Counting unstable charges too, 27 of 424 states fell by over 0.1 eV. This record's search had one more round than was tested there, and how often that still misses a structure wasn't measured.", "At a charge of +2, the search's last stage replaced its earlier state, for a gain of under 0.5 eV. That earlier state could still be the lower in a larger supercell or a hybrid.", "To scale any error here, 0.1 eV is 12% of this crystal's gap in HSE06. The tests and other runs of ours that the methods' notes cite mostly used earlier builds of the programs."], "on r²SCAN+rVV10": ["Aligned by the mean electrostatic potential, HSE06's valence-band top lies 0.17 eV below r²SCAN+rVV10's, and its conduction-band bottom 0.05 eV above r²SCAN+rVV10's, whose gap is 0.59 eV with the supercell's settings. Unless it is said below, a deep level stays put while those edges move, so its depth changes by that edge's shift.", "With r²SCAN+rVV10, VASP also relaxed the states that are stable or nearly so in a larger supercell, of 95 atoms whose images lie 14.3 Å apart, and corrected them likewise. That changed their energies by +0.21 eV at +3, +0.15 eV at +2, +0.06 eV at +1, +0.11 eV at 0 and +0.12 eV at −1. In that cell they and the perfect crystal were last relaxed with four k-points in place of one, which by itself changed their energies by up to 0.12 eV. The results include those changes, while the structures and the relaxation that follows a capture are the first cell's. Any other charge takes the change of the nearest one that was repeated. Counting from the valence-band top, the first cell alone gave (+3/+2) at 0.11 eV; (+2/−1) at 0.29 eV. Not all of that is settled. A still larger cell might move the formation energy by up to as much again, either way.", "The level (+1/−1) takes more than one electron at once, but there the charge 0 lies 0.09 eV higher, so near that a negative U isn't shown. It isn't clear whether one of its orbitals shifts with a band edge from r²SCAN to HSE06, which leaves its level (+3/+2) unsettled.", "At a charge of −1, it has 1 Se at 1.87 Å. At a charge of +1, with two unpaired electrons and 64% of the atoms' spin on one Se and one N, it has 1 Se at 1.79 Å, and one Se atom has moved 1.0 Å away from it. At a charge of +2, with one unpaired electron and 51% of the atoms' spin on one Se and one N, it has 1 Se at 1.75 Å, and one Se atom has moved 1.2 Å away from it, and two Se have formed a bond of 2.55 Å. At a charge of +3, it has 1 Se at 1.71 Å, and one Se atom has moved 1.3 Å away from it, and two Se have formed a bond of 2.70 Å.", "At a charge of −3 it or the atoms near it can rearrange, but the best such structure that was found misses being stable by 0.69 eV where it comes nearest: it has 3 Bi at 2.20 Å.", "From its element at 0 K, whatever else that would form, it costs 1.03 eV less.", "At a charge of +1 the defect can capture an electron from the conduction-band bottom, which frees 0.42 eV. The atoms then move, by 7.4 amu^½ Å in mass-weighted distance, and give 0.48 eV to phonons, which is more than that, so it gives off no light. Of that relaxation, 0.07 eV is the correction for the cell's size, mostly for the ions' polarisation beyond it. The motion and its forces are only those within the cell. The two states' parabolas cross 0.00 eV up, which is the classical barrier to capture without light. Any error in HSE06's gap passes into these energies. This capture is at the level (+1/0), 0.39 eV above the valence-band top and 0.42 eV below the conduction-band bottom. That isn't among the levels above, since the state at a charge of 0 misses being stable by 0.09 eV where it comes nearest. In that state, with one unpaired electron and 39% of the atoms' spin on one Se, it has 1 Se at 1.88 Å, and one Se atom has moved 0.9 Å away from it. With the atoms held, the captured electron's level lies near its band as the supercell's own run has that, which needn't be at the edge from which these energies count. So it may be mixed with that band's states, which would weaken the forces, and the phonons' energy, the Huang–Rhys factor and any emission's width aren't settled. In our tests of an earlier version of this method in GaN, emission peaks were 0.15 to 0.9 eV too low, or 4 to 26% of its gap.", "The spin isn't settled, since in the first supercell, with no unpaired electrons the charge of +1 lies only about 0.12 eV higher than with two. That near the valence-band top, and at so high a charge, (+2/+1) may not lie in the gap at all, given the error of the correction for the cell's size. The search stops at a charge of +3, though the defect may have more electrons to lose. So a level may be missing, and the formation energy too high where the Fermi level is low.", "The energy at a charge of +3 turns on whether one of its orbitals shifts with a band edge from r²SCAN to HSE06, so neither that nor its levels are settled. Whether a charge more positive than +2 is stable isn't known, since that turns on an energy that this method can't give.", "These numbers aren't settled, and are only for information. With the Fermi level at the valence-band top, the formation energy came out at 3.40 eV at a charge of +3. Counted from the valence-band top, the runs put the level (+3/+2) at 0.05 eV.", "N₂ is taken as no richer than at 1000 K and 1 bar, and all else is at 0 K.", "The chemical potentials rest on energies at 0 K in r²SCAN+rVV10, by our DFT code, of the elements, the host and any competing phases, each relaxed within its symmetry and searched for lower magnetic states in small cells. Those phases were picked from lists of known and predicted crystals by earlier calculations and learned potentials' estimates, so one may have been missed. Unmeasured cells that seem to be only the host with a little of the guest weren't counted."], "on HSE06": ["Our DFT code then relaxed the perfect cell and seven of the defect's structures in HSE06, on the same lattice but without dispersion forces. The perfect cell's atoms moved by up to 0.03 Å, which gained 0.04 eV, and the defect's structures were given the same moves beforehand. The valence-band top and the gap of 0.84 eV are HSE06's by our DFT code for the crystal's own cell, whose atoms were relaxed likewise, but on a k-mesh and with its symmetry kept. That widened the gap by 0.03 eV.", "At each structure's end our DFT code searched for a lower electronic state, with the net spin free. The atoms were held in that search, so it can miss a state that is lower only once they have moved. For the states that count it found none more than 0.03 eV lower.", "With r²SCAN+rVV10, VASP also relaxed the states that are stable or nearly so in a larger supercell, of 95 atoms whose images lie 14.3 Å apart, and corrected them likewise. That changed their energies by +0.21 eV at +3, +0.15 eV at +2, +0.06 eV at +1, +0.11 eV at 0 and +0.12 eV at −1. In that cell they and the perfect crystal were last relaxed with four k-points in place of one, which by itself changed their energies by up to 0.12 eV. HSE06 wasn't run in that cell, and its energies at those charges are given the same changes. Any other charge takes the change of the nearest one that was repeated.", "As the Fermi level rises through the gap, the defect's charge goes from +3 to +2, then −1. (+3/+2) lies 0.11 eV above the valence-band top and 0.72 eV below the conduction-band bottom. (+2/−1) lies 0.36 eV above the valence-band top and 0.48 eV below the conduction-band bottom. It takes more than one electron at once (negative U), and there the charge +1 lies 0.05 eV higher and 0 lies 0.14 eV higher.", "Counting from the valence-band top, the study from r²SCAN+rVV10's energies, in HSE06's gap of 0.81 eV on r²SCAN's structure, has (+3/+2) at 0.05 eV; (+2/+1) at 0.25 eV; (+1/−1) at 0.30 eV. Not all of that study's levels are settled.", "At a charge of −1, it has 1 Se at 1.86 Å. At a charge of +2, with one unpaired electron and 55% of the atoms' spin on one Se and one N, it has 1 Se at 1.71 Å, and one Se atom has moved 1.2 Å away from it, and two Se have formed a bond of 2.47 Å. At a charge of +3, it has 1 Se at 1.66 Å, and one Se atom has moved 1.2 Å away from it, and two Se have formed a bond of 2.45 Å.", "At a charge of −3 it can rearrange, but the best such structure that was found misses being stable by 0.71 eV where it comes nearest: it has 3 Bi at 2.16 Å.", "The defect's own relaxation in HSE06 gained 0.16 eV at +3, 0.05 eV at +2, 0.02 eV at +1, 0.01 eV at 0, 0.02 eV at −1 and 0.03 eV at −3.", "The following capture's numbers are only for information, and aren't settled, since one of its two states isn't counted as stable. At a charge of +2 the defect can capture an electron from the conduction-band bottom, which frees 0.43 eV. Its luminescence isn't settled, since with the atoms held the charge of +1 didn't stay on the defect, so these numbers are only for information. The atoms then move, by 7.1 amu^½ Å in mass-weighted distance, and give 0.73 eV to phonons, which is more than that, so it gives off no light. Of that relaxation, 0.03 eV is the correction for the cell's size, mostly for the ions' polarisation beyond it. The motion and its forces are only those within the cell. By the forces that set off that motion, the phonons' mean energy is 17 meV, and so the Huang–Rhys factor is 42. The two states' parabolas cross 0.03 eV up, which is the classical barrier to capture without light. Any error in HSE06's gap passes into these energies. This capture is at the level (+2/+1), 0.41 eV above the valence-band top and 0.43 eV below the conduction-band bottom. That isn't among the levels above, since the state at a charge of +1 misses being stable by 0.05 eV where it comes nearest. In that state, with two unpaired electrons and 68% of the atoms' spin on one Se and one N, it has 1 Se at 1.76 Å, and one Se atom has moved 0.9 Å away from it.", "That near the valence-band top, and at so high a charge, (+3/+2) may not lie in the gap at all, given the error of the correction for the cell's size. The search stops at a charge of +3, though the defect may have more electrons to lose. So a level may be missing where the Fermi level is low.", "The search can miss holes that are trapped on separate anions, and the hybrid was given a further start for them only where its notes say so, on one choice of atoms. So a state with several holes may lie lower than any here, by some tenths of an eV or more, which would move or add levels on the valence band's side."], "on DD-RSH-CAM": ["Our DFT code then relaxed the perfect cell and seven of the defect's structures in DD-RSH-CAM, on the same lattice but without dispersion forces. The perfect cell's atoms moved by up to 0.02 Å, which gained 0.01 eV, and the defect's structures were given the same moves beforehand. The valence-band top and the gap of 0.75 eV are DD-RSH-CAM's by our DFT code for the crystal's own cell, whose atoms were relaxed likewise, but on a k-mesh and with its symmetry kept. That widened the gap by 0.02 eV. DD-RSH-CAM's share of exact exchange falls from 100% at short range to 6% at long range, which is the inverse of the crystal's electronic permittivity, and is half way between at 0.4 Å.", "At each structure's end our DFT code searched for a lower electronic state, with the net spin free. The atoms were held in that search, so it can miss a state that is lower only once they have moved. For the states that count it found none more than 0.03 eV lower.", "With r²SCAN+rVV10, VASP also relaxed the states that are stable or nearly so in a larger supercell, of 95 atoms whose images lie 14.3 Å apart, and corrected them likewise. That changed their energies by +0.21 eV at +3, +0.15 eV at +2, +0.06 eV at +1, +0.11 eV at 0 and +0.12 eV at −1. In that cell they and the perfect crystal were last relaxed with four k-points in place of one, which by itself changed their energies by up to 0.12 eV. DD-RSH-CAM wasn't run in that cell, and its energies at those charges are given the same changes. Any other charge takes the change of the nearest one that was repeated.", "As the Fermi level rises through the gap, the defect's charge goes from +3 to +2, then −1. (+3/+2) lies 0.06 eV above the valence-band top and 0.69 eV below the conduction-band bottom. (+2/−1) lies 0.28 eV above the valence-band top and 0.47 eV below the conduction-band bottom. It takes more than one electron at once (negative U), and there the charge +1 lies 0.02 eV higher and 0 lies 0.13 eV higher.", "Counting from the valence-band top, the study from r²SCAN+rVV10's energies, in HSE06's gap of 0.8 eV, has (+3/+2) at 0.05 eV; (+2/+1) at 0.25 eV; (+1/−1) at 0.30 eV. That puts (+3/+2) 0.76 eV, (+2/+1) 0.56 eV and (+1/−1) 0.51 eV below HSE06's conduction-band bottom. Not all of that study's levels are settled.", "At a charge of −1, it has 1 Se at 1.86 Å. At a charge of +2, with one unpaired electron and 54% of the atoms' spin on one Se and one N, it has 1 Se at 1.72 Å, and one Se atom has moved 1.2 Å away from it, and two Se have formed a bond of 2.47 Å. At a charge of +3, it has 1 Se at 1.66 Å, and one Se atom has moved 1.2 Å away from it, and two Se have formed a bond of 2.44 Å.", "At a charge of −3 it can rearrange, but the best such structure that was found misses being stable by 0.78 eV where it comes nearest: it has 3 Bi at 2.18 Å.", "The defect's own relaxation in DD-RSH-CAM gained 0.15 eV at +3, 0.04 eV at +2, 0.04 eV at +1, 0.02 eV at 0, 0.02 eV at −1 and 0.03 eV at −3.", "The following capture's numbers are only for information, and aren't settled, since one of its two states isn't counted as stable. At a charge of +2 the defect can capture an electron from the conduction-band bottom, which frees 0.45 eV. Its luminescence isn't settled, since with the atoms held the charge of +1 didn't stay on the defect, so these numbers are only for information. The atoms then move, by 7.0 amu^½ Å in mass-weighted distance, and give 0.70 eV to phonons, which is more than that, so it gives off no light. Of that relaxation, 0.03 eV is the correction for the cell's size, mostly for the ions' polarisation beyond it. The motion and its forces are only those within the cell. By the forces that set off that motion, the phonons' mean energy is 15 meV, and so the Huang–Rhys factor is 46. The two states' parabolas cross 0.02 eV up, which is the classical barrier to capture without light. Any error in DD-RSH-CAM's gap passes into these energies. This capture is at the level (+2/+1), 0.30 eV above the valence-band top and 0.45 eV below the conduction-band bottom. That isn't among the levels above, since the state at a charge of +1 misses being stable by 0.02 eV where it comes nearest. In that state, with two unpaired electrons and 69% of the atoms' spin on one Se and one N, it has 1 Se at 1.76 Å, and one Se atom has moved 0.9 Å away from it.", "That near the valence-band top, and at so high a charge, (+3/+2) and (+2/−1) may not lie in the gap at all, given the error of the correction for the cell's size. The search stops at a charge of +3, though the defect may have more electrons to lose. So a level may be missing where the Fermi level is low.", "The search can miss holes that are trapped on separate anions, and the hybrid was given a further start for them only where its notes say so, on one choice of atoms. So a state with several holes may lie lower than any here, by some tenths of an eV or more, which would move or add levels on the valence band's side."]}, "run_times": ["HSE06 single point, with a search for lower states, in our DFT code, 2 runs (50 to 51 atoms): 659 to 949 s each on 8 vCPUs (AMD EPYC, Intel Xeon).", "HSE06 relaxation, with a search for lower states, in our DFT code, 8 runs (50 to 51 atoms): 606 to 1,588 s each on 8 vCPUs (AMD EPYC, Intel Xeon).", "HSE06 band edges of the host in our DFT code, 2 runs (5 atoms): 18 to 38 s each on 16 vCPUs (AMD EPYC, Intel Xeon).", "HSE06 relaxation of the host's own cell in our DFT code (5 atoms): 45 s on 8 vCPUs (Intel Xeon).", "DD-RSH-CAM single point, with a search for lower states, in our DFT code, 2 runs (50 to 51 atoms): 708 to 715 s each on 8 vCPUs (AMD EPYC).", "DD-RSH-CAM relaxation, with a search for lower states, in our DFT code, 8 runs (50 to 51 atoms): 761 to 3,876 s each on 8 vCPUs (AMD EPYC, Intel Xeon).", "DD-RSH-CAM band edges of the host in our DFT code, 2 runs (5 atoms): 23 to 24 s each on 16 vCPUs (AMD EPYC).", "DD-RSH-CAM relaxation of the host's own cell in our DFT code (5 atoms): 32 s on 8 vCPUs (AMD EPYC).", "HSE06 single point of a reference in our DFT code (2 atoms): 8 s on 8 vCPUs (AMD EPYC).", "r²SCAN+rVV10 single point, with a search for lower states, in our DFT code, 5 runs (50 to 51 atoms): 57 to 266 s each on 8 vCPUs (AMD EPYC, Intel Xeon).", "r²SCAN+rVV10 single point of a reference in our DFT code (2 atoms): 3 s on 8 vCPUs (AMD EPYC)."]}